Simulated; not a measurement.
{"material": "amorphous ZrO₂", "defect": "interstitial Co", "method": "These results are calculated by density functional theory, in the hybrid HSE06 unless a key names another functional. The film is modelled by 6 periodic cells, with no surface, which were chosen from 12 for a low energy and a wide gap. First the learned potential PET-MAD-S 1.6 quenched them from the melt at about 70 K/ps, with springs to keep hot anions from pairing. r²SCAN then aged each by keeping whichever of over 100 local disturbances lowered it, and r²SCAN+rVV10 relaxed it to zero stress. Plain r²SCAN then relaxed its atoms once more. Each site is a random hollow of a cell. The film only relaxes about the defect, and isn't melted or annealed with it, so an impurity that was there during growth may be bonded otherwise. The search can move the defect by a bond or more, and to another place at each charge. Our plane-wave PAW DFT code relaxed each charge at fixed volume and spin, first in r²SCAN (500 eV) from distorted starts and from the neighbouring charges' structures, and then in HSE06 (450 eV) from the best of those, and at some sites also from the bond that two holes make in the cell with nothing added, at Γ. Spin–orbit coupling and zero-point motion are left out. Charged cells have Kumagai and Oba's correction, and vertical levels that of Gake et al., both in our own code, with the film's dielectric constants from perturbation theory in r²SCAN, at Γ in one to three of its cells. A carrier that is trapped away from the defect gets a point charge of its own, even in a neutral cell. Where such a neutral has one pair and no spin, the defect's point charge is shifted by the dipole of the ions' moves. With a distant carrier the correction is rough, and can be off by more than the error stated below.", "known_error": "In our tests, mostly on vacancies, H and main-group guests in oxides and nitrides, a site's thermodynamic level in HSE06 moved by 0.05 eV in VASP at the same structures (root mean square), by 0.2 in a cell four times as large, and by 0.2 with 60% more starts, which moved a mean of six sites by 0.1. Most hardly moved, and a few by 1 eV or more. Those starts moved HSE06's vertical levels by 0.4 eV, and formation energies in both HSE06 and r²SCAN by 0.2, apart from two sites in Si₃N₄. Where we compared them, HSE06's gaps of such cells lay from about 1.5 eV under measured ones (SiO₂ and AlN) to about 1 over (Nb₂O₅), so whether a level near an edge is in a real film's gap isn't settled.", "check_against_measurements": "In HSE06, eleven vertical levels in amorphous oxides were 0.9 eV from measured absorption, photoemission and detrapping energies (root mean square), which misses our bar of 0.6, though an absorption also has the attraction that these leave out. The error in a change was 1.2 eV, against 2.1 for predicting none. HSE06's thermodynamic levels in two silicate glasses failed against redox potentials in melts: under 80% of pairs were in order, and changes were worse than predicting none. A melt compensates each charge and these cells don't, and the errors follow the defect's charge, by about 1 eV for each unit.", "definitions": "A level is the Fermi level at which two relaxed charges are equal in energy, whatever barrier lies between them. A vertical level keeps the atoms of its first charge, and has no attraction between electron and hole. Each method's edges are its own highest filled and lowest empty levels of the same cell with nothing added. They can be tail states, and they and the film's own traps can lie on the miscoordinated atoms that a fast quench leaves. U is the level at which a charge gains an electron less that at which it loses one. It is given only at sites where every carrier is on or beside the defect, and the spin on the Co changes in both steps with no bond between anions made or broken, so its mean needn't be the difference of the mean levels. A carrier counts as spread if under about half of it lies in a sphere of 15 atoms' volume. So small a cell can't hold a shallow, hydrogen-like state. A state with no unpaired electron is spin-restricted. Each method has its own state of each charge, which is the lowest that it found before any correction, except that one with a spread carrier has to be 0.7 eV lower to count, and one with a carrier trapped elsewhere 0.5 eV. Charges that weren't tried can be lower, as the film itself can trap further carriers. A bond is any contact within 0.45 Å of the covalent radii's sum that no third atom bridges at over 80°. But two cations, or two anions, that have two N or O neighbours in common count as bonded only if they share a filled orbital near the gap. Formation energies have the Fermi level at the method's own valence edge, and exchange atoms with fcc Co. They leave out what the glass itself gained, where undoing the defect shows a gain. If the Co held all the change, its formal valence would be the charge. An atom's spin or share is that in its Voronoi cell. Where a state lists contacts between the film's cations, two that have an N or O neighbour in common appear only if they share a filled orbital near the gap. A real bond can be missing from that list.", "charges_tried": ["+4", "+3", "+2", "+1", "0"], "site": "2 of 6", "place_angstrom": [6.32, 8.23, 2.22], "the_host_cells_atoms_by_number_of_bonds_in_r2scan": {"O": {"2": 3, "3": 43, "4": 26}, "Zr": {"5": 1, "6": 15, "7": 16, "8": 4}}, "structure_before_relaxing_made_from_the_r2scan_host": {"lattice_angstrom": [[10.861, 0.151, -0.11], [0.15, 10.76, 0.045], [-0.113, 0.045, 11.464]], "positions_angstrom": {"O1": [0.73, 4.31, 7.29], "O2": [6.19, 6.11, 2.67], "O3": [8.78, 1.59, 7.95], "O4": [4.35, 8.71, 2.46], "O5": [4.2, 3.57, 3.59], "O6": [9.13, 3.8, 9.23], "O7": [7.6, 9.47, 9.8], "O8": [1.07, 7.69, 3.89], "O9": [5.86, 8.81, 6.15], "O10": [7.68, 1.45, 10.52], "O11": [7.83, 4.8, 4.19], "O12": [6.76, 4.52, 10.33], "O13": [4.13, 9.44, 11.27], "O14": [4.54, 1.29, 11.32], "O15": [1.92, 7.58, 10.97], "O16": [0.41, 2.26, 9.18], "O17": [2.06, 2.89, 0.31], "O18": [6.11, 3.83, 1.19], "O19": [1.89, 5.22, 5.14], "O20": [6.24, 3.5, 5.52], "O21": [0.19, 0.56, 0.43], "O22": [4.6, 7.07, 7.99], "O23": [7.41, 7.14, 4.8], "O24": [0.77, 10.2, 3.79], "O25": [3.66, 10.44, 4.67], "O26": [0.07, 10.2, 6.84], "O27": [3.08, 10.4, 7.68], "O28": [3.69, 4.33, 6.91], "O29": [3.76, 1.9, 5.94], "O30": [10.2, -0.07, 9.42], "O31": [2.92, 2.02, 8.66], "O32": [1.68, 2.32, 4.25], "O33": [6.6, 6.89, 9.81], "O34": [0.8, 1.76, 6.66], "O35": [5.22, 6.02, 5.3], "O36": [10.17, 5.62, 4.28], "O37": [10.24, 1.79, 2.98], "O38": [8.07, 9.63, 7.39], "O39": [2.84, 6.3, 2.16], "O40": [9.06, 10.29, 1.9], "O41": [8.75, 6.04, 10.92], "O42": [6.71, 9.46, 3.83], "O43": [2.85, 5.44, 9.22], "O44": [2.15, 10.86, 10.16], "O45": [7.63, 2.49, 3.04], "O46": [9.8, 7.99, 6.16], "O47": [0.65, 5.04, 10.47], "O48": [8.58, 4.92, 1.79], "O49": [0.96, 8.74, 9.03], "O50": [7.55, 6.92, 7.42], "O51": [1.6, 6.89, 7.17], "O52": [6.26, 4.65, 7.89], "O53": [5.37, 1.07, 2.92], "O54": [9.03, 4.99, 6.86], "O55": [10.57, 6.73, 1.85], "O56": [10.1, 6.87, 8.51], "O57": [10.09, 3.06, 0.39], "O58": [6.09, 0.96, 6.67], "O59": [9.24, 8.35, 3.64], "O60": [0.41, 4.04, 2.4], "O61": [6.71, 10.44, 1.16], "O62": [7.72, 7.58, 1.28], "O63": [10.16, 8.82, 0.2], "O64": [8.83, 10.87, 4.72], "O65": [4.8, 6.33, 11.43], "O66": [9.67, 2.81, 5.3], "O67": [4.3, 3.73, 10.22], "O68": [3.55, 7.81, 4.91], "O69": [1.77, 8.99, 1.58], "O70": [2.76, 0.76, 2.15], "O71": [5.67, 1.89, 8.96], "O72": [5.43, 10.08, 8.53], "Zr73": [6.92, 5.76, 0.53], "Zr74": [5.48, 7.71, 4.08], "Zr75": [2.1, 3.29, 6.04], "Zr76": [3.45, 6.35, 6.39], "Zr77": [9.7, 1.86, 10.3], "Zr78": [2.2, 3.52, 9.95], "Zr79": [5.98, 2.73, 10.94], "Zr80": [10.01, 8.99, 7.95], "Zr81": [4.66, 10.47, 6.44], "Zr82": [8.51, 6.56, 3.11], "Zr83": [-0.11, 6.03, 6.3], "Zr84": [7.44, 0.43, 2.96], "Zr85": [0.94, 1.93, 1.68], "Zr86": [8.24, 5.58, 8.99], "Zr87": [4.92, 5.52, 9.45], "Zr88": [8.14, 9.26, 0.3], "Zr89": [8.09, 9.03, 5.37], "Zr90": [9.41, 3.56, 3.41], "Zr91": [4.7, 10.61, 1.38], "Zr92": [6.38, 8.25, 8.31], "Zr93": [7.22, 0.53, 8.55], "Zr94": [1.25, 6.65, 9.27], "Zr95": [5.25, 2.88, 7.09], "Zr96": [7.05, 5.39, 6.02], "Zr97": [2.51, 9.1, 3.61], "Zr98": [10.63, 8.91, 2.32], "Zr99": [10.33, 5.08, 0.46], "Zr100": [10.6, 0.93, 4.9], "Zr101": [3.9, 0.38, 9.58], "Zr102": [9.94, 3.18, 7.4], "Zr103": [0.9, 9.53, 11.03], "Zr104": [3.56, 7.54, 0.77], "Zr105": [1.12, 0.43, 8.23], "Zr106": [6.09, 3.96, 3.24], "Zr107": [1.28, 5.77, 3.23], "Zr108": [3.61, 1.68, 3.81], "Co109": [6.32, 8.23, 2.22]}}, "gap_in_hse06_ev": 5.35, "gap_in_r2scan_ev": 4.2, "levels": [{"charges": "+4/+3", "above_valence_edge_in_hse06_ev": 0.22, "below_conduction_edge_in_hse06_ev": 5.13, "above_valence_edge_in_r2scan_ev": -0.01}, {"charges": "+3/+2", "above_valence_edge_in_hse06_ev": 1.63, "below_conduction_edge_in_hse06_ev": 3.72, "above_valence_edge_in_r2scan_ev": 1.21}, {"charges": "+2/+1", "above_valence_edge_in_hse06_ev": 3.51, "below_conduction_edge_in_hse06_ev": 1.84, "above_valence_edge_in_r2scan_ev": 2.51}, {"charges": "+1/0", "above_valence_edge_in_hse06_ev": 4.33, "below_conduction_edge_in_hse06_ev": 1.02, "above_valence_edge_in_r2scan_ev": 3.26, "notes_on_hse06": ["Here a carrier lies mainly on the film's atoms beyond the defect's first neighbours at charge 0, in a trap that the film has anyway or that the defect made."]}], "vertical_levels": [{"from_charge": "+4", "to_charge": "+3", "above_valence_edge_in_hse06_ev": 1.04, "below_conduction_edge_in_hse06_ev": 4.31}, {"from_charge": "+3", "to_charge": "+2", "above_valence_edge_in_hse06_ev": 3.11, "below_conduction_edge_in_hse06_ev": 2.23}, {"from_charge": "+2", "to_charge": "+3", "above_valence_edge_in_hse06_ev": 0.34, "below_conduction_edge_in_hse06_ev": 5.01}, {"from_charge": "+2", "to_charge": "+1", "above_valence_edge_in_hse06_ev": 4.82, "below_conduction_edge_in_hse06_ev": 0.53}, {"from_charge": "+1", "to_charge": "+2", "above_valence_edge_in_hse06_ev": 1.9, "below_conduction_edge_in_hse06_ev": 3.45}], "u_by_charge_in_hse06_ev": {"+3": 1.41, "+2": 1.88}, "states_in_hse06": [{"charge": "+4", "unpaired_electrons": 3, "carriers": "on or beside the defect", "lowest_of_the_charges_tried_at_fermi_levels": "below 0.22 eV", "formation_energy_in_r2scan_ev": -4.13, "correction_included_in_hse06_ev": 1.76, "bonds_of_the_added_Co": "O at 1.75, O at 1.76, O at 1.78, O at 1.94, O at 2.11 Å", "atoms_with_most_spin": [{"atom": "Co109", "spin": 2.43}, {"atom": "O42", "spin": 0.19, "from_the_added_atom_angstrom": 1.9, "bonds": "Co at 1.94, Zr at 2.14, Zr at 2.19, Zr at 2.29 Å"}, {"atom": "O61", "spin": 0.16, "from_the_added_atom_angstrom": 1.7, "bonds": "Co at 1.75, Zr at 2.19, Zr at 2.34, Zr at 2.44 Å"}], "other_minima": [{"uncorrected_energy_over_this_in_hse06_ev": -0.21, "unpaired_electrons": 3, "carriers": "some trapped elsewhere in the film"}, {"uncorrected_energy_over_this_in_hse06_ev": 0.02, "unpaired_electrons": 5}, {"uncorrected_energy_over_this_in_hse06_ev": 0.06, "unpaired_electrons": 3}, {"uncorrected_energy_over_this_in_hse06_ev": 0.21, "unpaired_electrons": 1}], "unpaired_electrons_tried_in_either_method": [1, 3, 5], "starts": {"HSE06": 5, "r²SCAN": 27}, "largest_force_ev_per_angstrom": 0.012, "relaxed_positions_of_atoms_that_moved_over_0.15_angstrom": {"O2": [6.4, 6.8, 2.47], "O3": [8.63, 1.71, 8.03], "O4": [4.52, 8.62, 2.48], "O7": [7.22, 9.35, 9.88], "O10": [7.6, 1.3, 10.75], "O11": [7.71, 4.73, 3.98], "O13": [3.59, 9.45, 11.57], "O14": [4.61, 1.14, 11.28], "O16": [0.31, 2.07, 9.1], "O19": [1.85, 5.28, 5.34], "O21": [0.18, 0.58, 0.22], "O24": [0.75, 10.1, 4.01], "O25": [3.77, 10.48, 4.49], "O26": [-0.09, 10.23, 6.97], "O27": [3.08, 10.53, 7.53], "O30": [9.29, -0.22, 9.54], "O31": [2.86, 2.18, 8.44], "O32": [1.82, 2.68, 4.38], "O37": [10.49, 1.78, 3.07], "O39": [2.86, 6.26, 2.33], "O42": [6.73, 9.3, 3.66], "O44": [2.23, 11.0, 10.04], "O45": [7.9, 2.31, 2.93], "O49": [0.83, 8.96, 9.23], "O51": [1.56, 6.96, 7.32], "O53": [5.5, 1.26, 2.84], "O61": [6.57, 10.08, 1.2], "O62": [7.86, 7.85, 0.92], "O63": [10.41, 8.9, 0.21], "O68": [3.49, 7.87, 5.12], "O69": [1.79, 9.0, 1.81], "O70": [2.7, 0.94, 2.09], "Zr73": [7.04, 5.78, 0.38], "Zr74": [5.4, 7.72, 4.36], "Zr75": [2.16, 3.26, 6.26], "Zr77": [9.57, 1.95, 10.21], "Zr82": [8.65, 6.47, 3.16], "Zr85": [0.85, 1.99, 1.48], "Zr88": [8.6, 9.8, -0.12], "Zr89": [8.14, 8.89, 5.43], "Zr91": [4.48, 10.69, 1.4], "Zr97": [2.42, 9.05, 3.78], "Zr100": [10.47, 0.85, 4.96], "Zr101": [3.93, 0.64, 9.36], "Zr103": [1.34, 9.59, 11.2], "Zr104": [3.57, 7.38, 0.9], "Zr106": [6.19, 3.44, 3.21], "Zr107": [1.29, 5.69, 3.36], "Zr108": [3.5, 1.82, 3.82], "Co109": [6.55, 8.49, 1.91]}}, {"charge": "+3", "unpaired_electrons": 2, "carriers": "on or beside the defect", "lowest_of_the_charges_tried_at_fermi_levels": "above 0.22 eV and below 1.63 eV", "formation_energy_in_r2scan_ev": -4.14, "correction_included_in_hse06_ev": 1.09, "bonds_of_the_added_Co": "O at 1.79, O at 1.81, O at 1.82, O at 2.01, O at 2.17 Å", "atoms_with_most_spin": [{"atom": "Co109", "spin": 1.87}], "other_minima": [{"uncorrected_energy_over_this_in_hse06_ev": 0.0, "unpaired_electrons": 4}, {"uncorrected_energy_over_this_in_hse06_ev": 0.54, "unpaired_electrons": 0}, {"uncorrected_energy_over_this_in_hse06_ev": 0.58, "unpaired_electrons": 2}], "unpaired_electrons_tried_in_either_method": [0, 2, 4], "starts": {"HSE06": 5, "r²SCAN": 26}, "largest_force_ev_per_angstrom": 0.009, "relaxed_positions_of_atoms_that_moved_over_0.15_angstrom": {"O2": [6.43, 6.75, 2.47], "O3": [8.64, 1.68, 8.02], "O4": [4.47, 8.64, 2.52], "O7": [7.19, 9.36, 9.86], "O10": [7.59, 1.34, 10.72], "O11": [7.71, 4.73, 3.99], "O13": [3.62, 9.46, 11.57], "O14": [4.61, 1.16, 11.27], "O16": [0.32, 2.06, 9.1], "O19": [1.85, 5.28, 5.33], "O21": [0.21, 0.58, 0.22], "O24": [0.77, 10.11, 3.99], "O25": [3.76, 10.49, 4.52], "O26": [-0.08, 10.22, 6.97], "O27": [3.08, 10.53, 7.52], "O30": [9.27, -0.24, 9.57], "O31": [2.86, 2.18, 8.45], "O32": [1.82, 2.66, 4.37], "O37": [10.49, 1.79, 3.06], "O39": [2.84, 6.26, 2.31], "O42": [6.71, 9.34, 3.72], "O44": [2.23, 10.98, 10.04], "O45": [7.9, 2.3, 2.93], "O49": [0.83, 8.96, 9.22], "O51": [1.56, 6.96, 7.31], "O53": [5.49, 1.28, 2.85], "O61": [6.62, 10.14, 1.2], "O62": [7.85, 7.85, 0.85], "O63": [10.42, 8.9, 0.22], "O68": [3.5, 7.86, 5.1], "O69": [1.79, 8.98, 1.79], "O70": [2.73, 0.93, 2.08], "Zr73": [7.04, 5.83, 0.39], "Zr74": [5.42, 7.71, 4.33], "Zr75": [2.16, 3.26, 6.24], "Zr77": [9.57, 1.92, 10.22], "Zr85": [0.87, 1.98, 1.49], "Zr88": [8.55, 9.74, -0.08], "Zr91": [4.55, 10.68, 1.4], "Zr97": [2.46, 9.05, 3.76], "Zr101": [3.93, 0.65, 9.37], "Zr103": [1.34, 9.58, 11.21], "Zr104": [3.58, 7.4, 0.91], "Zr106": [6.19, 3.45, 3.2], "Zr108": [3.52, 1.81, 3.82], "Co109": [6.55, 8.47, 1.92]}}, {"charge": "+2", "unpaired_electrons": 3, "carriers": "on or beside the defect", "lowest_of_the_charges_tried_at_fermi_levels": "above 1.63 eV and below 3.51 eV", "formation_energy_in_r2scan_ev": -2.93, "correction_included_in_hse06_ev": 0.61, "bonds_of_the_added_Co": "O at 1.96, O at 1.96, O at 2.00, O at 2.22, O at 2.29 Å", "atoms_with_most_spin": [{"atom": "Co109", "spin": 2.69}], "other_minima": [{"uncorrected_energy_over_this_in_hse06_ev": 0.2, "unpaired_electrons": 3}, {"uncorrected_energy_over_this_in_hse06_ev": 0.25, "unpaired_electrons": 3}, {"uncorrected_energy_over_this_in_hse06_ev": 0.29, "unpaired_electrons": 1}], "unpaired_electrons_tried_in_either_method": [1, 3], "starts": {"HSE06": 4, "r²SCAN": 20}, "largest_force_ev_per_angstrom": 0.04, "relaxed_positions_of_atoms_that_moved_over_0.15_angstrom": {"O3": [8.61, 1.8, 7.97], "O5": [4.34, 3.52, 3.53], "O7": [7.29, 9.39, 9.99], "O10": [7.65, 1.41, 10.69], "O13": [4.46, 9.12, 11.45], "O14": [4.58, 1.15, 11.25], "O15": [2.05, 7.67, 10.93], "O16": [0.36, 2.08, 9.06], "O17": [2.01, 2.89, 0.16], "O21": [0.08, 0.59, 0.22], "O26": [-0.06, 10.24, 6.95], "O27": [3.12, 10.48, 7.55], "O30": [9.33, -0.11, 9.51], "O31": [2.87, 2.11, 8.5], "O32": [1.83, 2.57, 4.27], "O37": [10.4, 1.82, 3.0], "O40": [9.18, 10.41, 1.95], "O49": [0.79, 8.97, 9.15], "O61": [6.79, 10.32, 1.12], "Zr77": [9.61, 2.05, 10.15], "Zr85": [0.89, 1.97, 1.52], "Zr88": [8.65, 10.14, -0.01], "Zr101": [3.94, 0.61, 9.38], "Zr103": [1.08, 9.57, 11.16], "Zr104": [3.56, 7.39, 0.87], "Zr105": [1.2, 0.36, 8.12], "Co109": [6.42, 8.4, -0.06]}}, {"charge": "+1", "unpaired_electrons": 2, "carriers": "on or beside the defect", "lowest_of_the_charges_tried_at_fermi_levels": "above 3.51 eV and below 4.33 eV", "formation_energy_in_r2scan_ev": -0.43, "correction_included_in_hse06_ev": 0.27, "bonds_of_the_added_Co": "O at 1.94, O at 2.07, O at 2.11, O at 2.12, O at 2.31 Å", "atoms_with_most_spin": [{"atom": "Co109", "spin": 1.92}], "other_minima": [{"uncorrected_energy_over_this_in_hse06_ev": 0.07, "unpaired_electrons": 2}, {"uncorrected_energy_over_this_in_hse06_ev": 0.25, "unpaired_electrons": 2}, {"uncorrected_energy_over_this_in_hse06_ev": 0.48, "unpaired_electrons": 0}], "unpaired_electrons_tried_in_either_method": [0, 2, 4], "starts": {"HSE06": 5, "r²SCAN": 19}, "largest_force_ev_per_angstrom": 0.025, "relaxed_positions_of_atoms_that_moved_over_0.15_angstrom": {"O2": [6.33, 6.14, 2.58], "O5": [4.36, 3.54, 3.5], "O7": [7.93, 9.36, 9.63], "O26": [-0.07, 10.21, 6.94], "O32": [1.84, 2.53, 4.19], "O61": [6.67, 10.27, 1.12], "O62": [7.88, 7.6, 1.15], "O68": [3.45, 7.85, 5.05], "Zr74": [5.4, 7.77, 4.35], "Zr80": [9.86, 8.99, 8.12], "Zr88": [8.28, 9.34, 0.19], "Co109": [6.3, 8.37, 1.99]}}, {"charge": "0", "unpaired_electrons": 1, "carriers": "some trapped elsewhere in the film", "lowest_of_the_charges_tried_at_fermi_levels": "above 4.33 eV", "formation_energy_in_r2scan_ev": 2.84, "correction_included_in_hse06_ev": 0.01, "bonds_of_the_added_Co": "O at 1.96, O at 2.06, O at 2.13, O at 2.26, O at 2.31 Å", "atoms_with_most_spin": [{"atom": "Co109", "spin": 1.59}, {"atom": "Zr73", "spin": -0.2, "from_the_added_atom_angstrom": 2.9, "bonds": "O at 2.15, O at 2.18, O at 2.20, O at 2.21, O at 2.23, O at 2.24, O at 2.37, O at 2.44 Å"}, {"atom": "Zr104", "spin": -0.11, "from_the_added_atom_angstrom": 2.9, "bonds": "O at 1.99, O at 2.00, O at 2.02, O at 2.21, O at 2.22, O at 2.56 Å"}], "other_minima": [{"uncorrected_energy_over_this_in_hse06_ev": 0.56, "unpaired_electrons": 3}], "unpaired_electrons_tried_in_either_method": [1, 3], "starts": {"HSE06": 4, "r²SCAN": 17}, "largest_force_ev_per_angstrom": 0.024, "relaxed_positions_of_atoms_that_moved_over_0.15_angstrom": {"O5": [4.38, 3.53, 3.5], "O7": [7.93, 9.36, 9.65], "O13": [3.93, 9.51, 11.31], "O26": [-0.08, 10.21, 6.93], "O32": [1.85, 2.55, 4.2], "O61": [6.67, 10.26, 1.12], "O62": [7.99, 7.58, 1.33], "O65": [4.66, 6.17, 11.37], "Zr74": [5.44, 7.75, 4.31], "Zr80": [9.85, 8.99, 8.16], "Zr106": [6.23, 3.94, 3.15], "Co109": [6.26, 8.31, 1.87]}}]}